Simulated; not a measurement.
{"formula": "Ti3NbIr", "space_group": "P-1", "property": "electric field gradients and quadrupole couplings", "method": {"name": "r²SCAN", "program": "dft", "known_error": "These runs use's own PAW data, which differ from the ground state's."}, "notes": ["The gradients are for atoms at rest. Vzz is the tensor's principal value of largest size. A coupling is the size of eQVzz/h, for the isotope's tabulated quadrupole moment Q (Stone, IAEA, INDC(NDS)-0833, 2021). A site's number counts its element's sites in the structure's order.", "Spin–orbit coupling is left out, which can move the gradients at and beside Ir. In our tests it moved some heavy elements' by next to nothing, and Bi's in Bi₂Se₃ by over half."], "caution": "Some of these results are doubtful; see the notes after them.", "structure": {"cell": {"a": 5.264, "b": 5.262, "c": 6.974, "alpha": 78.82, "beta": 68.7, "gamma": 63.99}, "sites": [["Ti", "2i", 0.2333, 0.4792, 0.1099], ["Ti", "2i", 0.2398, 0.2412, 0.5022], ["Ti", "2i", 0.2653, 0.0432, 0.9035], ["Nb", "2i", 0.2483, 0.649, 0.7028], ["Ir", "2i", 0.2544, 0.8508, 0.295]], "relaxed_in": "r²SCAN", "starting_structure": "a calculated one from the Alexandria database"}, "values": {"sites": {"Ti1": {"Vzz_1e21_V_per_m2": -2.0, "asymmetry": 0.25, "isotope": "49Ti", "quadrupole_coupling_size_MHz": 12.0, "highest_NQR_line_MHz": 2.55}, "Ti2": {"Vzz_1e21_V_per_m2": 2.24, "asymmetry": 0.61, "isotope": "49Ti", "quadrupole_coupling_size_MHz": 13.4, "highest_NQR_line_MHz": 2.75}, "Ti3": {"Vzz_1e21_V_per_m2": 2.14, "asymmetry": 0.9, "isotope": "49Ti", "quadrupole_coupling_size_MHz": 12.8, "highest_NQR_line_MHz": 2.5}, "Nb": {"Vzz_1e21_V_per_m2": -5.09, "asymmetry": 0.55, "isotope": "93Nb", "quadrupole_coupling_size_MHz": 39.4, "highest_NQR_line_MHz": 6.4}, "Ir": {"Vzz_1e21_V_per_m2": -12.5, "asymmetry": 0.35, "Vzz_axis": "at 88° to its shortest bond (to Ti)", "isotope": "191Ir", "quadrupole_coupling_size_MHz": 248, "highest_NQR_line_MHz": 126}}}, "ground_state": {"method": "r²SCAN", "program": "dft", "energy_above_hull_meV_per_atom": 63, "magnetic_order": "none"}, "notes_on_the_results": {"notes": ["By Löwdin's projections in the DFT code, Ir's d orbitals hold 7.93 electrons, and dxy + dx²−y² − (dxz + dyz)/2 − dz² is +0.02, with z along the axis of Vzz. These counts move charge from anions to cations, so they compare only between sites with like neighbours, and to about 0.03 electron. A positive imbalance makes Vzz more positive, but uneven p orbitals, which aren't counted, often outweigh it.", "The gradient at Ir is less sure than the known error says.", "At Ti1, Ti2, Ti3 and Nb, a coarser mesh of k-points may change the gradient by up to a quarter, or by 0.04 × 10²¹ V/m² where it is small.", "Where the asymmetry is near 1, Vzz's sign and axis say little."]}, "run_times": {"this_property": ["r²SCAN single point with electric field gradients (10 atoms, 2,560 k-points): 68 s on 16 vCPUs (Intel Xeon).", "r²SCAN single point with electric field gradients on a coarser k-mesh as a check (10 atoms, 1,152 k-points): 41 s on 16 vCPUs (Intel Xeon).", "r²SCAN single point (10 atoms, 600 k-points): 26 s on 16 vCPUs (AMD EPYC).", "Together these used 36 vCPU-minutes."]}}